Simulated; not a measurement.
{"formula": "Sc3CuAu2Zn3", "space_group": "P-62m", "property": "relaxed structure and formation energy", "method": {"name": "r²SCAN", "program": "our DFT code", "known_error": "On alloys and other crystals with few anions or none in our tests, it missed measured formation enthalpies by 0.05 eV per atom and volumes by 1.5% on average. Its competing phases and elements may have used any of our builds. Put on one zero, their energies agreed within 0.13 meV per atom in nine of ten, but about one magnetic run in fifty ended in another state."}, "notes": ["A learned potential took the relaxation's first steps, and DFT finished it. No distortion of lower symmetry was looked for, except any that an order of spins or orbitals brings, so the crystal may be unstable against one.", "The values with spin–orbit coupling rest on a further run, with no atom moved. All the others leave it out. In our tests on six compounds, our DFT code and VASP differed by 0.01 eV per atom on average in the coupling's effect on the formation energy.", "The hull is built from a list of measured and predicted phases of these elements, in the same method. Most of those were relaxed by a learned potential and then loosely by DFT, which in a few left the potential's cell as it was.", "In our tests the cohesive energies of 22 transition metals missed by 0.4 eV per atom on average, and a compound carries its elements' errors in proportion.", "The states at the Fermi level are averaged over about 0.1 eV.", "The formation energy is relative to hcp Sc (ferromagnetic in r²SCAN, unlike the real metal; the moments lower that metal by about 40 meV per Sc atom), fcc Cu, fcc Au and hcp Zn.", "Our list of phases has no other structure of this formula, so none was compared."], "structure": {"cell": {"a": 7.077, "c": 3.611}, "sites": [["Sc", "3f", 0.4012, 0, 0], ["Cu", "1a", 0, 0, 0], ["Au", "2d", "1/3", "2/3", 0.5], ["Zn", "3g", 0.7572, 0, 0.5]], "relaxed_in": "r²SCAN", "before_relaxation": {"source": "a calculated one from the Open Quantum Materials Database", "space_group": "P-62m", "cell": {"a": 7.176, "c": 3.592}, "sites": [["Sc", "3f", 0.3995, 0, 0], ["Cu", "1a", 0, 0, 0], ["Au", "2d", "1/3", "2/3", 0.5], ["Zn", "3g", 0.7535, 0, 0.5]]}}, "values": {"formation_energy_eV_per_atom": -0.577, "energy_above_hull_meV_per_atom": 0, "cohesive_energy_eV_per_atom": 3.6, "band_gap_eV": 0.0, "states_at_fermi_level_per_eV_per_atom": 0.57, "unenhanced_sommerfeld_coefficient_mJ_per_K2_per_mol_of_atoms": 1.34, "density_g_per_cm3": 8.36, "volume_Å3_per_atom": 17.4, "magnetic_order": "none", "formation_energy_with_spin_orbit_eV_per_atom": -0.603, "band_gap_with_spin_orbit_eV": 0.0, "states_at_fermi_level_with_spin_orbit_per_eV_per_atom": 0.55, "dimensions_of_bonding": 3, "is_polar": false, "nearest_neighbours_Å": {"Cu–Zn": 2.49, "Au–Zn": 2.74, "Sc–Au": 2.81}, "neighbours": {"Sc": "4 Au at 2.81 Å, 1 Cu at 2.84 Å, 6 Zn (4 at 3.07 and 2 at 3.10 Å) and 2 Sc at 3.61 Å", "Cu": "6 Zn at 2.49 Å and 3 Sc at 2.84 Å", "Au": "3 Zn at 2.74 Å and 6 Sc at 2.81 Å", "Zn": "2 Cu at 2.49 Å, 2 Au at 2.74 Å, 2 Zn at 2.98 Å and 6 Sc (4 at 3.07 and 2 at 3.10 Å)"}, "shortest_distances_of_other_pairs_Å": {"Cu–Cu": 3.61, "Au–Au": 3.61}, "lowest_mixture_of_other_formulas": [{"formula": "ScAuZn", "space_group": "P-62m", "share_of_atoms": 0.429, "formation_energy_eV_per_atom": -0.669, "structure_is_from": "OQMD"}, {"formula": "ScZn2", "space_group": "P6/mmm", "share_of_atoms": 0.191, "formation_energy_eV_per_atom": -0.407, "structure_is_by_analogy": true}, {"formula": "Sc6Au5Zn", "space_group": "Cmmm", "share_of_atoms": 0.191, "formation_energy_eV_per_atom": -0.791, "structure_is_from": "Alexandria"}, {"formula": "Sc2Cu7Zn3", "space_group": "Cm", "share_of_atoms": 0.191, "formation_energy_eV_per_atom": -0.251, "structure_is_from": "our own calculations"}], "energy_above_that_mixture_meV_per_atom": -15}, "notes_on_the_results": {"notes": ["The relaxed crystal is itself among the listed phases, one from OQMD.", "No lower state came from starting with parallel or opposed spins."]}, "run_times": {"relaxation_and_ground_state": ["The learned potential PET-MAD, first guess at the structure, which DFT may not use (9 atoms): 14 s on 4 vCPUs (AMD EPYC).", "Our DFT code, r²SCAN single point, 9 runs: from 11 s (9 atoms, 250 k-points, light settings) to 34 s (18 atoms, 5×5×5 k-mesh, spin-polarised, light settings) on 4 vCPUs (AMD EPYC), summing to 3.0 min.", "Our DFT code, r²SCAN single point, 3 runs (18 atoms, 180 k-points, spin-polarised, light settings): 25 to 26 s each on 16 vCPUs (AMD EPYC), summing to 76 s.", "Our DFT code, r²SCAN relaxation (9 atoms, 275 k-points, 5 steps): 23 s on 4 vCPUs (AMD EPYC).", "Our DFT code, r²SCAN relaxation (9 atoms, 686 k-points, 6 steps): 18 s on 16 vCPUs (AMD EPYC).", "Our DFT code, r²SCAN single point with band energies (9 atoms, 396 k-points, bands at 148 k-points): 17 s on 16 vCPUs (AMD EPYC).", "Our DFT code, r²SCAN single point with density of states (9 atoms, 128 k-points, 1,024-point k-mesh for the density of states): 22 s on 4 vCPUs (AMD EPYC).", "Our DFT code, r²SCAN+SOC single point with density of states (9 atoms, 128 k-points, 1,024-point k-mesh for the density of states): 23 s on 16 vCPUs (AMD EPYC).", "Together these used 52 vCPU-minutes."]}}